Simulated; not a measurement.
{"formula": "SrNi6Cu6", "space_group": "Immm", "property": "orbital make-up of the electronic states", "method": {"name": "r²SCAN, with Löwdin's projections of the states", "program": "our DFT code", "known_error": "In our tests on 61 crystals, our DFT code and VASP agreed within 0.05 eV on a centre and 1 point on a share nine times in ten, but another choice of orbitals often changes a share by 10 to 60% of itself, and typically moves a centre by 0.1 eV, or by 0.3 for an early metal's d and 0.7 for a metal's p."}, "notes": ["Our DFT code projects the states on free atoms' orbitals, made orthogonal by Löwdin's method, and our own script averages over energy, so counts and shares are approximate.", "A shell's centre is the mean energy of the middle 80% of its filled states, over all its element's atoms, and its marks are the means around their 10% and 90% points. Its count includes its share of the bonds, so a formally empty shell has one too.", "Energies are from the Fermi level, and states are counted down to −12 eV. A shell may have gaps between its marks, so its centre is a mean and needn't be a level. Weight in a distant band can pull a mark far out, and the centre too.", "Densities of states are of both spins, and are converged to about 5%, except beside narrow peaks and in dips. Those at the Fermi level are averaged over about 0.1 eV, so beside a steep edge they take in its tail.", "The rest of the states lies in shells that aren't named, such as most elements' outer s, or in no orbital, as between the atoms. Most metals' empty p shells aren't projected on, so their neighbours' counts and shares take in part of that weight.", "The empty d shell of Sr is projected on for the shares, and not for the counts.", "The d shell of Sr is wide enough to take in part of the neighbours' states, so its weight at the Fermi level can be too high."], "values": {"filled_shells": {"Ni 3d": {"electrons_per_atom": 9.0, "centre_eV": -1.59, "lower_mark_eV": -3.5, "upper_mark_eV": -0.4}, "Cu 3d": {"electrons_per_atom": 9.8, "centre_eV": -2.85, "lower_mark_eV": -4.1, "upper_mark_eV": -1.4}}, "states_at_the_fermi_level_per_eV_per_atom": 0.62, "mean_states_per_eV_per_atom_in_ranges_from_the_fermi_level": {"−1.5 to 0 eV": 1.87, "−0.3 to 0 eV": 0.96, "0 to 0.3 eV": 0.53, "0 to 1.5 eV": 0.4}, "shares_at_the_fermi_level_percent": {"Ni 3d": 72, "Cu 3d": 10, "Sr 4d": 2, "the rest": 16}, "states_at_the_fermi_level_per_eV_per_atom_of_its_element": {"Sr 4d": 0.17, "Ni 3d": 0.97, "Cu 3d": 0.13}}, "structure": {"cell": {"a": 4.705, "b": 8.327, "c": 8.389}, "sites": [["Sr", "2a", 0, 0, 0], ["Ni", "4j", 0.5, 0, 0.2388], ["Ni", "8k", 0.25, 0.25, 0.25], ["Cu", "4g", 0, 0.3564, 0], ["Cu", "4h", 0, 0.269, 0.5], ["Cu", "4i", 0, 0, 0.3535]], "relaxed_in": "r²SCAN", "starting_structure": "a calculated one from the Alexandria database"}, "ground_state": {"method": "r²SCAN", "program": "our DFT code", "energy_above_hull_meV_per_atom": 71, "magnetic_order": "none"}, "notes_on_the_results": {"notes": ["Within 1.5 eV of the Fermi level the density of states, per eV and atom and averaged over about 0.1 eV, is highest (2.38) at −0.45 eV. Within 1.5 eV of the Fermi level it is lowest (0.29) at the upper end of that range."]}, "run_times": {"this_property": ["Our DFT code, r²SCAN single point with density of states, 2 runs (13 atoms, 9×9×9 k-mesh, 16×16×16 k-mesh for the density of states): 1.7 to 3.2 min each on 16 vCPUs (Intel Xeon).", "Of these, the runs added for the analysis of the shells (methods run: r²SCAN) used 27 vCPU-minutes.", "Of these, the runs added for the analysis of the Fermi level (methods run: r²SCAN) used 52 vCPU-minutes.", "A calculation may also rest on runs that weren't added for it."]}}